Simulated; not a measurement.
{"formula": "Li4PbSnO6", "space_group": "C2", "property": "Mössbauer parameters", "of": {"nucleus": "119Sn"}, "method": {"name": "r²SCAN", "program": "dft", "known_error": "In our tests its isomer shifts missed 27 measured ones by 0.12 mm/s on average, and its splittings were typically a quarter off, and too large for tin(II)."}, "notes": ["The parameters are for atoms at rest. Velocities are for the γ ray of 23.87 keV. The splitting has the sign of eQVzz, for the excited level's tabulated quadrupole moment Q of −132 mb (Stone, IAEA, INDC(NDS)-0833, 2021).", "The isomer shift is against CaSnO₃ or SnO₂, from the density at the nucleus by a straight line that is fitted to the measured shifts of 27 sites. How well it ranks similar crystals hasn't been tested.", "Spin–orbit coupling is left out, which can move the gradients at and beside Pb and Sn. In our tests it moved some heavy elements' by next to nothing, and Bi's in Bi₂Se₃ by over half.", "Where the asymmetry is near 1, the signs and Vzz's axis say little.", "The remaining notes are on the crystal's structure and ground state.", "The gap in r²SCAN is typically 20 to 30% too narrow, by our tests."], "values": {"sites": {"Sn": {"isomer_shift_mm_per_s": 0.25, "quadrupole_splitting_mm_per_s": -0.15, "Vzz_1e21_V_per_m2": 1.62, "asymmetry": 0.88, "Vzz_axis": "at 50° to its shortest bond (to O)"}}}, "structure": {"cell": {"a": 5.389, "b": 9.347, "c": 5.264, "beta": 109.71}, "sites": [["Li", "2a", 0, 0, 0], ["Li", "2a", 0, 0.3123, 0], ["Li", "2a", 0, 0.6694, 0], ["Li", "2b", 0, 0.1578, 0.5], ["Pb", "2b", 0, 0.491, 0.5], ["Sn", "2b", 0, 0.8251, 0.5], ["O", "4c", 0.2381, 0.8269, 0.2625], ["O", "4c", 0.232, 0.6648, 0.7428], ["O", "4c", 0.2419, 0.9811, 0.7391]], "relaxed_in": "r²SCAN", "starting_structure": "a calculated one from the Open Quantum Materials Database"}, "ground_state": {"method": "r²SCAN", "program": "dft", "energy_above_hull_meV_per_atom": 10, "magnetic_order": "none"}, "notes_on_the_results": {"notes": ["By Löwdin's projections, Sn's valence shell holds 0.83 s and 1.56 p electrons, of which the p orbital along the axis of Vzz holds 0.52 electrons, and the two across it 0.52 each on average. These counts move charge from anions to cations, so they compare only between sites with like neighbours, and to about 0.03 electron. In our tests an imbalance of under 0.2 electron followed the gradient poorly. In a few test crystals an s electron was worth about +3.6 mm/s of shift, and a p electron −0.4."]}, "run_times": {"this_property": ["r²SCAN single point with electric field gradients (12 atoms, 288 k-points): 30 s on 4 vCPUs (Intel Xeon).", "r²SCAN single point (12 atoms, 288 k-points): 46 s on 4 vCPUs (Intel Xeon).", "Together these used 5.1 vCPU-minutes."]}}